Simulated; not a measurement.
{"formula": "Cs2O", "space_group": "R-3m", "property": "self-trapping of a carrier as a small polaron", "of": {"carrier": "electron"}, "method": {"name": "r²SCAN+rVV10 supercell at one k-point, searched from several distortions in PBEsol, with the carrier's self-interaction avoided by taking its energy from an orbital of the distorted, neutral cell and its forces from a run with a twentieth of it", "program": "VASP 6.6.1, with our DFT code for the permittivities", "known_error": "In 34 cases in oxides and halides, of which only three were free holes, it agreed with measurement on whether a carrier traps itself."}, "notes": ["A starting distortion around a single atom was calculated for Cs, and for no other element.", "The remaining notes are on the crystal's structure and ground state.", "The gap in r²SCAN+rVV10 is typically 20 to 30% too narrow, by our tests."], "values": {"trapping_energy_eV": 0.0}, "structure": {"cell": {"a": 4.132, "c": 19.421}, "sites": [["Cs", "6c", 0, 0, 0.2553], ["O", "3a", 0, 0, 0]], "relaxed_in": "r²SCAN+rVV10", "starting_structure": "a measured one from the Crystallography Open Database"}, "ground_state": {"method": "r²SCAN+rVV10", "program": "our DFT code", "energy_above_hull_meV_per_atom": 0, "magnetic_order": "none"}, "notes_on_the_results": {"notes": ["The supercell has 48 atoms, and its images lie 11.5 Å apart. In that cell, at one mean-value k-point, away from Γ, VASP relaxed two starting distortions with PBEsol, in which none bound the electron, and then the likeliest of them with r²SCAN+rVV10. In r²SCAN+rVV10, at that k-point, the undistorted cell's lowest empty orbital is 71% on Cs and 29% on O, counting only what lies within spheres about the atoms, which would miss much of it if it is s-like.", "No self-trapped electron was found. From the likeliest starting structure it spread too far to count as localised in both functionals, even when the forces that it exerts on the atoms were artificially increased. So the trapping energy is given as 0. A large polaron, wider than the cell, isn't ruled out."]}, "run_times": {"this_property": ["Our DFT code, r²SCAN single point, 2 runs (3 atoms): 4 s (108 k-points) and 6 s (500 k-points) on 4 vCPUs (AMD EPYC).", "Our DFT code, r²SCAN single point with band energies, 3 runs (3 atoms, 108 k-points): from 4 s (bands at 11 k-points) to 5 s (bands at 19 k-points) on 4 vCPUs (AMD EPYC), summing to 14 s.", "Our DFT code, r²SCAN DFPT Γ-point phonons, permittivity and Born charges with their ground state (3 atoms, 196 k-points, further k-points of its own for the field's response): 29 s on 4 vCPUs (Intel Xeon Platinum 8488C)."]}}